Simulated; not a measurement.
{"formula": "LaCrF6", "space_group": "R-3m", "property": "effective masses", "method": {"name": "r²SCAN+U without spin–orbit coupling or phonons, as the bare bands' conductivity masses, averaged over each edge's carriers at 300 K", "program": "The DFT code and BoltzTraP2 26.3.1"}, "notes": ["A carrier's mass is the harmonic mean over directions.", "The distance to the next band is the least at one k-point, among the states within 0.1 eV of the edge.", "A density-of-states mass is that of one band with both spins which would hold as many carriers.", "The moments are held in their order, which a real crystal may have lost at 300 K. Another order, even of nearly the same energy, can halve or double a heavy mass.", "These masses can depend strongly on the U, and with the same U two codes differed by a quarter in one of our tests. Real carriers in such a crystal may hop as small polarons, which are left out.", "Coordinates of k are in the reciprocal axes of the conventional cell.", "The remaining notes are on the crystal's structure and ground state.", "In our tests on five chlorides and bromides, the gap in r²SCAN with a U was up to 1.5 eV too narrow. We have tested no fluoride, whose gap may be several eV too narrow.", "r²SCAN+U can choose the wrong magnetic order, or give one to a crystal that really has none."], "caution": "Some of these results are doubtful; see the notes after them.", "values": {"electron_mass_mₑ": 9.0, "electron_masses_by_direction_mₑ": {"in the ab plane": 9.6, "along c": 7.9}, "electron_density_of_states_mass_mₑ": 21, "effective_density_of_conduction_states_at_300_K_per_cm3": 2.4e+21, "conduction_bottom_at": "near k = (0.36, 0, 0.25)", "distance_to_the_next_conduction_band_of_its_spin_eV": 0.0, "distance_to_the_conduction_bottom_of_the_other_spin_eV": 0.05, "hole_mass_mₑ": 19, "hole_masses_by_direction_mₑ": {"in the ab plane": 16, "along c": 33}, "hole_density_of_states_mass_mₑ": 19, "effective_density_of_valence_states_at_300_K_per_cm3": 2.1e+21, "valence_top_at": "zone-boundary point k = (0.5, 0.5, 0)", "distance_to_the_next_valence_band_of_its_spin_eV": 0.0, "distance_to_the_valence_top_of_the_other_spin_eV": 1.67}, "structure": {"cell": {"a": 7.005, "c": 6.872}, "sites": [["La", "3a", 0, 0, 0], ["Cr", "3b", 0, 0, 0.5], ["F", "18h", 0.1211, 0.8789, 0.6745]], "relaxed_in": "r²SCAN+U (U = 1 eV on Cr)", "starting_structure": "a calculated one from the Alexandria database"}, "ground_state": {"method": "r²SCAN+U", "program": "dft", "energy_above_hull_meV_per_atom": 53, "magnetic_order": "ferromagnetic", "kind_of_order_is_decided_in_this_method": false}, "notes_on_the_results": {"notes": ["HSE06 puts the conduction bottom at Γ, so the electrons' masses may differ from these.", "The remaining notes are on the crystal's structure and ground state.", "The crystal's relaxation moved far from the starting structure.", "The crystal's relaxation began in space group C2/m with 8 atoms in the primitive cell, and ended within 0.03 Å of the higher symmetry of space group R-3m.", "The magnetic order is undecided, since the lowest states are too close to rank with confidence."], "on_the_method": {"known_error": "We have no test on magnets or on bands as narrow as its electrons' and holes', whose masses depend strongly on the functional and the U, and whose real carriers often hop as small polarons."}}, "run_times": {"this_property": ["r²SCAN+U single point with band energies, 5 runs (8 atoms, 384 k-points, spin-polarised): from 7 s (bands at 25 k-points) to 20 s (bands at 320 k-points) on 16 vCPUs (AMD EPYC), summing to 72 s.", "r²SCAN+U single point with band energies (8 atoms, 384 k-points, bands at 2 k-points, spin-polarised): 19 s on 4 vCPUs (AMD EPYC).", "BoltzTraP2, band interpolation and Boltzmann transport (8 atoms, 19 bands, 444 irreducible k-points): 16 s on 4 vCPUs (AMD EPYC).", "Together these used 22 vCPU-minutes."]}}